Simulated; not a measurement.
{"formula": "Sr3GaBi", "space_group": "C2/m", "property": "orbital make-up of the electronic states", "method": {"name": "r²SCAN+rVV10, with Löwdin's projections of the states", "program": "our DFT code", "known_error": "In our tests on 61 crystals, our DFT code and VASP agreed within 0.05 eV on a centre and 1 point on a share nine times in ten, but another choice of orbitals often changes a share by 10 to 60% of itself, and typically moves a centre by 0.1 eV, or by 0.3 for an early metal's d and 0.7 for a metal's p."}, "notes": ["Our DFT code projects the states on free atoms' orbitals, made orthogonal by Löwdin's method, and our own script averages over energy, so counts and shares are approximate.", "A shell's centre is the mean energy of the middle 80% of its filled states, over all its element's atoms, and its marks are the means around their 10% and 90% points. Its count includes its share of the bonds, so a formally empty shell has one too.", "Energies are from the Fermi level, and states are counted down to −17 eV. A shell may have gaps between its marks, so its centre is a mean and needn't be a level. Weight in a distant band can pull a mark far out, and the centre too.", "Densities of states are of both spins, and are converged to about 5%, except beside narrow peaks and in dips. Those at the Fermi level are averaged over about 0.1 eV, so beside a steep edge they take in its tail.", "The rest of the states lies in shells that aren't named, such as most elements' outer s, or in no orbital, as between the atoms. Most metals' empty p shells aren't projected on, so their neighbours' counts and shares take in part of that weight.", "The empty d shell of Sr is projected on for the shares, and not for the counts.", "The d shell of Sr is wide enough to take in part of the neighbours' states, so its weight at the Fermi level can be too high.", "These states are calculated without spin–orbit coupling, which would split Bi 6p."], "structure": {"cell": {"a": 17.622, "b": 4.531, "c": 9.304, "beta": 95.39}, "sites": [["Sr", "4i", 0.05, 0, 0.1754], ["Sr", "4i", 0.2417, 0, 0.8119], ["Sr", "4i", 0.392, 0, 0.4366], ["Ga", "4i", 0.2127, 0, 0.4409], ["Bi", "4i", 0.3921, 0, 0.0766]], "relaxed_in": "r²SCAN+rVV10", "starting_structure": "a calculated one from the Alexandria database"}, "values": {"filled_shells": {"Ga 4s": {"electrons_per_atom": 1.5, "centre_eV": -5.66, "lower_mark_eV": -7.4, "upper_mark_eV": -3.0}, "Ga 4p": {"electrons_per_atom": 2.9, "centre_eV": -1.26, "lower_mark_eV": null, "upper_mark_eV": -0.2}, "Bi 6s": {"electrons_per_atom": 1.8, "centre_eV": -10.25, "lower_mark_eV": -10.5, "upper_mark_eV": -9.5}, "Bi 6p": {"electrons_per_atom": 4.9, "centre_eV": -1.71, "lower_mark_eV": -2.7, "upper_mark_eV": -0.6}}, "states_at_the_fermi_level_per_eV_per_atom": 0.25, "mean_states_per_eV_per_atom_in_ranges_from_the_fermi_level": {"−1.5 to 0 eV": 0.7, "−0.3 to 0 eV": 0.6, "0 to 0.3 eV": 0.19, "0 to 1.5 eV": 0.58}, "shares_at_the_fermi_level_percent": {"Sr 4d": 44, "Ga 4p": 37, "Bi 6p": 7, "Ga 4s": 1, "the rest": 11}, "states_at_the_fermi_level_per_eV_per_atom_of_its_element": {"Sr 4d": 0.18, "Ga 4s": 0.011, "Ga 4p": 0.46, "Bi 6s": 0.003, "Bi 6p": 0.081}}, "ground_state": {"method": "r²SCAN+rVV10", "program": "our DFT code", "energy_above_hull_meV_per_atom": null, "magnetic_order": "antiferromagnetic", "kind_of_order_is_decided_in_this_method": false}, "notes_on_the_results": {"notes": ["Part of Ga 4p lies far down, among the s bands, which pull its lower mark down to −4.4 eV, so that isn't given as a value.", "Within 1.5 eV of the Fermi level the density of states, per eV and atom and averaged over about 0.1 eV, is highest (0.93) at −0.60 eV. It stays above half of that from −2.93 to −0.38 eV, which reaches beyond those 1.5 eV. Within 1.5 eV of the Fermi level it is lowest (0.15) at +0.10 eV.", "The remaining notes are on the crystal's structure and ground state.", "The magnetic order is undecided, since the lowest states are too close to rank with confidence. The spin density's absolute value adds up to 0.73 μB per formula unit, and the moments within atomic spheres, without their signs, to 0.11. Before it's relaxed, this state lies 6.0 meV per atom below the one without spin. DFT often gives a metal weak moments that the real one lacks, so this one's may not be real.", "The lowest ferrimagnetic state lies 0.3 meV per atom above this one, with the full k-points and before either is relaxed.", "The energy above the hull has no value, since the competing phases weren't searched for spins that no one atom holds, which could lower them too. The crystal's state without spin lies at least 116 meV per atom above the hull, by our list of measured and predicted phases in the same method, and perhaps much more."]}, "run_times": {"this_property": ["Our DFT code, r²SCAN+rVV10 single point with density of states, 2 runs (20 atoms, 192 k-points, 900-point k-mesh for the density of states, spin-polarised): 12 to 21 min each on 16 vCPUs (Intel Xeon).", "Our DFT code, r²SCAN+rVV10 single point with density of states, 2 runs (20 atoms, 192 k-points, 900-point k-mesh for the density of states, spin-polarised): 12 min each on 32 vCPUs (Intel Xeon).", "Together these used 22 vCPU-hours.", "Of these, the runs added for the analysis of the shells (methods run: r²SCAN+rVV10) used 12 vCPU-hours.", "Of these, the runs added for the analysis of the Fermi level (methods run: r²SCAN+rVV10) used 9.9 vCPU-hours.", "A calculation may also rest on runs that weren't added for it."]}}